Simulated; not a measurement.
{"formula": "Sr3Pd4Zn2", "space_group": "C2/m", "property": "Bader charges", "method": {"name": "r²SCAN, with Bader's analysis of the density", "program": "our DFT code", "known_error": "In our tests on over 100 crystals, our DFT code's and VASP's mean charges of an element differed by 0.01 e in the median, and by about 0.3 e at most, in perchlorates, where our DFT code's match a calculation with all the electrons."}, "notes": ["A Bader charge is not an oxidation state: in a salt it's usually smaller, and in an alloy it also counts how the atoms share the space.", "Our own script averages the atoms' charges, and gives any maximum of the density on a bond between two like atoms of a non-metal or metalloid to those atoms.", "Electrons between the atoms, as in an electride, count as an atom's unless the density has a maximum there."], "structure": {"cell": {"a": 11.107, "b": 4.454, "c": 8.745, "beta": 108.69}, "sites": [["Sr", "2a", 0, 0, 0], ["Sr", "4i", 0.3693, 0, 0.3029], ["Pd", "4i", 0.1011, 0, 0.4279], ["Pd", "4i", 0.2804, 0, 0.9274], ["Zn", "4i", 0.3278, 0, 0.6626]], "relaxed_in": "r²SCAN", "starting_structure": "a calculated one from the Alexandria database"}, "values": {"mean_charges_e": {"Sr": 1.36, "Pd": -1.01, "Zn": -0.01}, "mean_basin_volumes_Å3": {"Sr": 19.2, "Pd": 27.6, "Zn": 18.6}}, "ground_state": {"method": "r²SCAN", "program": "our DFT code", "energy_above_hull_meV_per_atom": 48, "magnetic_order": "none"}, "notes_on_the_results": {"notes": ["The remaining notes are on the crystal's structure and ground state.", "Another structure of this formula, one from Alexandria in space group C2/m too but with its atoms arranged differently, lies 39 meV per atom below the crystal."]}, "run_times": {"this_property": ["Our DFT code, r²SCAN single point with Bader charges (9 atoms, 480 k-points): 15 s on 16 vCPUs (Intel Xeon)."]}}